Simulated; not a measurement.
{"material": "P4/nmm LaOF(101) on P6₃/mmc Co(10-10)", "what": "A dielectric film's permittivity, and the inverse capacitance of its ideal interface, calculated in r²SCAN+rVV10", "check_against_measurements": "The interface capacitance from this method failed its check against measurements, so it is only an ideal, abrupt interface's and shouldn't be taken for a real device's. On six measured capacitors it did worse than guessing, being about 60 m²/F too low for two of amorphous Al₂O₃, for which sapphire stood in, and from 7 too low to 9 too high for the others. The permittivities were far better than guessing, but also missed the bars that were set beforehand: the static one through a few crystals with soft modes, and the electronic one narrowly.", "cell": {"method": "Both lattices are from r²SCAN+rVV10 in VASP, and the electrode is strained to fit the film. This is the pair's smallest fit, whose faces needn't be those that would grow. The learned potential PET-MAD, with D3's dispersion, relaxed 32 placings and chose the endings and how the two lie. The potential has no spin, so it held the electrode rigid, with stand-ins for any Fe or Co. r²SCAN+rVV10 in our DFT code then relaxed the stack to 0.01 eV/Å, within any symmetry that it nearly had, and with the electrode's last 3 Å held where that potential left it. In DFT the electrode started as a ferromagnet. It wasn't searched for unstable modes, and nothing tests whether the two would react.", "film": {"bulk_lattice_lengths_A": [4.059, 4.059, 5.797], "atoms": 42, "thickness_between_outer_atoms_A": 21.9, "plane_at_the_interface_before_relaxing": "1 O and 1 F"}, "electrode": {"bulk_lattice_lengths_A": [2.466, 2.466, 4.003], "atoms": 30, "thickness_between_outer_atoms_A": 9.5, "plane_at_the_interface_before_relaxing": "3 Co", "strain_in_the_plane": "+1.4% and −4.3%"}, "shortest_distance_across": "1.97 Å, from the electrode's Co to the film's O"}, "definitions": "The permittivity is along the film's normal. For a film of thickness t, 1/C per area is t/(ε ε₀) plus this one interface's inverse capacitance, and a capacitor's other interface adds its own. t counts from where the film would begin if all its atoms had the density of its middle, and each Å by which that plane is moved into the film adds 11.29/ε m²/F. A negative value only means that the film acts thinner than t. The added oxide thickness is the same quantity in Å of SiO₂. The electrode's imperfect screening is included. A small part of that, the Fermi level's rise within its bands, was worked out from its levels outside the program. Here t counts from 1.07 Å above the electrode's highest atom. Our DFT code's own output counts t from the input's dielectric_boundary, midway between the two sides, and lacks that small part, so it prints another value.", "with_relaxed_ions": {"method": "r²SCAN+rVV10, on 7×4 k-points with 0.15 eV of Gaussian smearing. A charged sheet over the film draws in 3×10¹² electrons per cm², and the values come from a straight line through the potential's change in the film. The ions relax in its field, at 0 K, with the film free along its normal and in shear but clamped in its plane. Constant forces cancel those that the first relaxation left.", "program": "Our DFT code (PAW, 500 eV)", "known_error": "The permittivity was a median of 4% from measurements at room temperature, on 39 crystals, but four of the five measured above 30 came out 18 to 110% too high. The inverse capacitance failed its check, and in trials on about 40 stacks a thicker film, a tighter relaxation or an electrode's finer k-mesh moved it by up to 0.8 m²/F, but for one that then fell into another structure.", "warnings": ["Some of these results are doubtful; see the notes after them."], "moment_of_the_cell_bohr_magnetons": 54.2, "errors_from_the_lines_bend_and_any_leak_alone": {"permittivity": 0.1, "inverse_capacitance_m2_per_F": 0.1}, "static_permittivity": 13.7, "inverse_interface_capacitance_m2_per_F": -0.7, "added_oxide_thickness_A": -0.3, "notes_on_the_results": {"warnings": ["The gate stack's results may be inaccurate because the permittivity varies by 1.0% near the middle of the film. Use a thicker film of one material."]}}, "with_frozen_ions": {"method": "r²SCAN+rVV10, on 7×4 k-points with 0.15 eV of Gaussian smearing. A charged sheet over the film draws in 3×10¹² electrons per cm², and the values come from a straight line through the potential's change in the film. The ions are frozen.", "program": "Our DFT code (PAW, 500 eV)", "known_error": "The permittivity was 5% too high on average, against 36 measured crystals. This inverse capacitance wasn't compared with measurements. A k-mesh twice as fine moved it by up to 0.3 m²/F on ten electrodes. VASP repeated it within 0.5 on five of the six stacks that had a value in both codes.", "moment_of_the_cell_bohr_magnetons": 54.2, "errors_from_the_lines_bend_and_any_leak_alone": {"permittivity": 0.006, "inverse_capacitance_m2_per_F": 0.07}, "electronic_permittivity": 3.42, "inverse_interface_capacitance_m2_per_F": -0.9, "added_oxide_thickness_A": -0.3}, "bulk_crystal": {"method": "The dielectric response of the film's bulk crystal in r²SCAN+rVV10, along the film's normal, at 0 K and in a fixed cell", "program": "our DFT code", "known_error": "Against measurements, the electronic value was 5% too high on average (41 crystals). The static one was a median of 5% off (43), but up to 60% too high where a mode is soft, and over three times too high in rutile.", "pressure_at_this_lattice_GPa": 0.3, "static_permittivity": 13.5, "electronic_permittivity": 3.42}, "structure": {"about": "As relaxed above. The first 42 atoms are the film's.", "cell_in_the_plane_A": [[4.059, 0.0], [0.0, 7.077]], "symbols": "O F La La O F O F La La O F O F La La O F O F La La O F O F La La O F O F La La O F O F La La O F Co Co Co Co Co Co Co Co Co Co Co Co Co Co Co Co Co Co Co Co Co Co Co Co Co Co Co Co Co Co", "positions_A": "2.03 6.05 38.95; 0.00 2.59 38.94; 0.00 5.09 38.27; 2.03 1.19 38.07; 0.00 0.17 37.33; 2.03 3.71 37.30; 2.03 1.33 35.71; 0.00 4.88 35.73; 4.06 0.31 34.97; 2.03 3.53 34.76; 0.00 2.51 34.04; 2.03 6.03 34.03; 2.03 3.66 32.36; 0.00 0.13 32.36; 0.00 2.64 31.65; 2.03 5.85 31.42; 0.00 4.83 30.70; 2.03 1.29 30.70; 2.03 5.99 29.03; 0.00 2.45 29.04; 0.00 4.96 28.31; 2.03 1.11 28.09; 0.00 0.07 27.37; 2.03 3.62 27.37; 2.03 1.24 25.71; 0.00 4.77 25.70; 0.00 0.21 24.99; 2.03 3.43 24.75; 0.00 2.39 24.03; 2.03 5.95 24.04; 2.03 3.58 22.37; 0.00 0.00 22.38; 4.06 2.51 21.65; 2.03 5.77 21.43; 4.06 4.72 20.68; 2.03 1.18 20.78; 2.03 6.04 19.03; 4.06 2.01 19.13; 4.06 4.83 18.37; 2.03 1.04 18.06; 0.00 -0.02 17.07; 2.03 3.45 18.32; 2.03 4.75 6.00; 0.00 3.57 6.72; 2.03 3.57 8.17; 0.00 2.39 8.89; 2.03 4.75 10.32; 0.00 3.57 11.10; 2.03 3.58 12.50; 0.00 2.38 13.24; 2.03 4.75 14.71; 0.00 3.56 15.27; 2.03 0.03 6.00; 0.00 5.93 6.72; 2.03 5.93 8.17; 0.00 4.75 8.89; 2.03 0.04 10.32; 0.00 5.94 11.08; 2.03 5.92 12.47; 0.00 4.78 13.23; 2.03 0.02 14.59; 0.00 5.94 15.44; 2.03 2.39 6.00; 0.00 1.21 6.72; 2.03 1.21 8.17; 0.00 0.03 8.89; 2.03 2.40 10.32; 0.00 1.21 11.08; 2.03 1.22 12.47; 0.00 0.04 13.31; 2.03 2.37 14.71; 0.00 1.23 15.47"}, "run_times": ["structure search with the learned potential PET-MAD and D3 (72 atoms): 114 s on 16 vCPUs (AMD EPYC).", "r²SCAN+rVV10 relaxation of the stack in our DFT code (72 atoms): 669 s on 16 vCPUs (AMD EPYC).", "r²SCAN+rVV10 gating of the stack with frozen ions in our DFT code (72 atoms): 600 s on 32 vCPUs (AMD EPYC).", "r²SCAN+rVV10 gating of the stack with relaxed ions in our DFT code (72 atoms): 2,018 s on 60 vCPUs (AMD EPYC).", "r²SCAN+rVV10 dielectric response of the bulk crystal in our DFT code (6 atoms): 29 s on 16 vCPUs (AMD EPYC)."]}